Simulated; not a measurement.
{"formula": "Ba6AuSe2I3", "space_group": "C2/m", "property": "magnetic ground state among collinear orders", "method": {"name": "r²SCAN+rVV10", "program": "dft", "known_error": "On metals with no moment on V to Ni or in an f shell in our tests, it told rightly whether a magnet has a net moment or is an antiferromagnet in 4 of 7, gave moments to 7 of 18 that have no magnetic order, and made weak magnets' moments several times too large. Its competing phases and elements may have used any of our builds. Put on one zero, their energies agreed within 0.13 meV per atom in nine of ten, but about one magnetic run in fifty ended in another state."}, "notes": ["The moments are spins alone, and a site's is that within a sphere whose radius is about 0.4 of its atom's shortest bond.", "A label such as Ba1 counts that element's sites, in the structure's order.", "The values with spin–orbit coupling rest on a further run, with no atom moved and the spins started along c. All the others leave it out.", "r²SCAN+rVV10 can give a metal moments that are too large, or that the real one lacks, and can choose the wrong order."], "caution": "Some of these results are doubtful; see the notes after them.", "values": {"magnetic_order": "antiferromagnetic", "kind_of_order_is_decided_in_this_method": true, "net_moment_μB_per_formula_unit": 0.0, "site_moments_μB": {"Ba1": [0.1, -0.1], "Ba2": [0.1, -0.1], "Au": [0.19, -0.19]}, "with_spin_orbit": {"sizes_of_spin_moments_μB": {"Au": 0.19}}, "without_it_on_the_same_k_points": {"sizes_of_spin_moments_μB": {"Au": 0.19}}, "list_of_orders": [{"order": "the ground state's order (spins opposed in none of the Au–Au pairs at 8.27 Å and all at 8.56 Å)", "energy_meV_per_magnetic_atom": -36}, {"order": "spins opposed in half of the Au–Au pairs at 8.27 Å and none at 8.56 Å", "energy_meV_per_magnetic_atom": -25}, {"order": "spins opposed in all of the Au–Au pairs at 8.27 Å and none at 8.56 Å", "energy_meV_per_magnetic_atom": -18.3}, {"order": "spins opposed in all of the Au–Au pairs at 8.27 Å and all at 8.56 Å", "energy_meV_per_magnetic_atom": -18.1}, {"order": "parallel spins", "energy_meV_per_magnetic_atom": 0}]}, "structure": {"cell": {"a": 8.275, "b": 14.325, "c": 8.555, "beta": 108.8}, "sites": [["Ba", "4i", 0.258, 0, 0.7845], ["Ba", "8j", 0.2362, 0.165, 0.2136], ["Au", "2a", 0, 0, 0], ["Se", "4g", 0, 0.3338, 0], ["I", "2d", 0, 0.5, 0.5], ["I", "4h", 0, 0.1699, 0.5]], "relaxed_in": "r²SCAN+rVV10", "starting_structure": "a calculated one from the Alexandria database"}, "ground_state": {"method": "r²SCAN+rVV10", "program": "dft", "energy_above_hull_meV_per_atom": 16}, "notes_on_the_results": {"notes": ["By their coarse meshes of k-points, the list's energies can be several meV off.", "Spins are parallel out to 8.27 Å, and opposed in all of the Au–Au pairs at 8.56 Å and in all at 9.80 Å. The spins form alternating (001) layers, 8.1 Å apart.", "This is the lowest state found from seven collinear starts. The list's distances and energies, per Au, are from rougher runs with fewer k-points, on the structure relaxed from parallel spins. With the two compared states relaxed and with the full k-points, this state lies 34 meV per Au below parallel spins. The list leaves out further states, from −4.4 up."]}}